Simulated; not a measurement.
{"material": "amorphous Zn₆₀Ga₂₀W₂₀ oxide", "nominal_atomic_percent": {"Ga": 8.0, "O": 60.0, "W": 8.0, "Zn": 24.0}, "how_its_cells_were_made": "The learned potential PET-MAD-S 1.6 cooled 6 melts of about 100 atoms (starting temperature 3400 to 4100 K) at 75 to 91 K/ps, with its pressure corrected to DFT's, to 45% of their starting temperature, and then to 300 K in a few ps. VASP, in r²SCAN+rVV10 without spin, then relaxed each glass's atoms and volume at 0 K. Springs kept the hot anions from pairing. So fast a quench leaves more disorder than a real glass has, and the composition may really crystallise or unmix.", "cell": "Number 6 of 6. One cell's values scatter about the glass's.", "atoms_in_the_cell": {"Ga": 8, "O": 60, "W": 8, "Zn": 24}, "structure": {"method": "A learned potential's quench, last relaxed in r²SCAN+rVV10 by our DFT code.", "cubic_cell_side_angstrom": 10.843, "positions_angstrom": {"Ga": [[8.07, 2.49, 0.56], [10.7, 5.86, 5.01], [6.1, 10.63, 0.16], [4.76, 8.3, 9.01], [8.31, 0.26, 9.01], [7.58, 7.96, 9.45], [6.71, 9.9, 3.5], [1.93, 7.44, 3.81]], "O": [[3.73, 10.62, 5.87], [3.03, 7.5, 5.23], [7.44, 4.23, 0.58], [6.39, 4.0, 6.33], [4.1, 3.24, 1.73], [2.17, 9.93, 1.37], [4.73, 1.1, 10.83], [7.6, 4.39, 8.84], [9.12, 2.25, 6.88], [10.16, 5.22, 0.72], [6.68, 0.53, 4.58], [3.78, 0.22, 3.18], [8.71, 2.49, 2.24], [0.85, 2.8, 7.95], [7.47, 1.04, 10.52], [1.23, 9.2, 4.07], [7.15, 0.81, 7.74], [4.49, 3.86, 9.83], [4.24, 10.13, 8.33], [3.5, 1.97, 7.86], [2.33, 5.32, 0.7], [7.09, 10.29, 1.76], [9.9, 8.5, 1.87], [0.58, 7.99, 10.12], [7.44, 6.59, 6.07], [1.3, 8.07, 7.32], [0.1, 3.51, 2.91], [10.16, 0.33, 8.86], [9.94, 7.53, 5.31], [1.4, 5.63, 6.01], [7.9, 8.71, 4.23], [5.49, 6.19, 1.08], [1.25, 1.21, 3.44], [4.17, 5.29, 6.38], [6.49, 9.06, 6.46], [8.73, 8.05, 7.94], [8.37, 5.82, 3.22], [2.51, 5.61, 8.42], [3.09, 7.7, 2.43], [3.49, 5.14, 3.7], [6.06, 6.77, 8.94], [1.86, 0.0, 9.1], [4.14, 7.71, 7.32], [10.21, 5.14, 8.63], [9.64, 4.51, 5.43], [2.03, 2.41, 10.66], [6.12, 4.59, 3.88], [0.61, 6.27, 3.34], [8.46, 6.6, 10.37], [3.34, 7.99, 10.06], [4.05, 2.68, 4.99], [9.55, 2.98, 10.26], [8.7, 9.46, 10.06], [9.6, 1.15, 4.44], [10.26, 0.44, 1.64], [6.23, 9.25, 9.71], [1.32, 0.07, 6.49], [4.81, 9.46, 0.96], [9.26, 9.89, 6.26], [5.08, 8.94, 3.69]], "W": [[9.04, 4.81, 9.9], [10.43, 1.71, 3.01], [4.6, 4.36, 4.85], [3.75, 9.47, 2.31], [3.79, 2.64, 0.14], [8.07, 8.32, 6.16], [2.96, 0.29, 7.67], [2.5, 6.79, 6.96]], "Zn": [[1.03, 4.82, 1.88], [2.05, 9.36, 10.34], [3.81, 5.83, 1.79], [4.9, 1.0, 4.77], [8.85, 9.99, 1.08], [7.78, 4.86, 5.08], [10.66, 1.13, 7.08], [0.5, 9.73, 2.31], [2.05, 6.55, 10.14], [9.22, 4.41, 2.32], [6.11, 5.66, 7.35], [0.22, 9.17, 5.84], [9.2, 7.55, 3.36], [5.91, 5.23, 10.31], [2.54, 3.68, 8.22], [7.27, 2.75, 7.51], [10.29, 3.81, 7.07], [10.33, 9.08, 8.93], [4.61, 8.81, 5.67], [8.11, 0.73, 5.9], [10.17, 7.19, 0.5], [6.76, 5.53, 2.21], [0.39, 1.87, 9.67], [2.2, 0.09, 4.63]]}}, "density": {"method": "The volume that VASP's r²SCAN+rVV10 gave after the learned potential's quench.", "known_error": "It was 4% from the measured density (root mean square) in 45 oxide glasses and dense films.", "g_per_cm3": 5.94}, "thermal_conductivity": {"method": "Calculated by the harmonic theory of Allen and Feldman, in r²SCAN+rVV10 without spin, by our plane-wave PAW DFT code. That relaxed the cell's atoms again at its volume, to 0.003 eV/Å, and found its force constants by perturbation theory, at 500 eV and Γ. They were interpolated to 4×4×4 wavevectors, with the long-ranged forces of the Born charges. A mode's diffusivity sums its couplings to the others by the heat flux, and we gave that sum's delta function a Gaussian's standard deviation of 0.99 meV, which is four spacings of the lower half of the modes. The modes have Bose–Einstein statistics, and the structure is frozen at every temperature. Anharmonicity, the long free paths of sound waves, any electrons' heat and a film's interfaces are left out.", "known_error": "It usually reads low, and it failed its check on films. For about 55 bulk oxide glasses at room temperature, it gave a median 0.8 of the measured value, and 0.65 to 1.1 for eight in ten. About a quarter of those were measured as diffusivities, which we multiplied by our own heat capacities. For 19 oxide and nitride films the median was 0.8 too, but that range was 0.5 to 1.6, and it predicted the changes between one laboratory's films no better than assuming none. In–Zn and In–Ga–Zn oxides read 0.45 to 0.75, and no oxide of Hf or Zr could be checked. Other temperatures are nearly unchecked, and the cold values can be much lower still, as Si₃N₄'s was at 100 K.", "at_300_k_w_per_m_k": 0.644, "along_x_y_and_z_at_300_k_w_per_m_k": [0.661, 0.643, 0.627], "by_temperature_w_per_m_k": {"100 K": 0.381, "150 K": 0.488, "200 K": 0.56, "250 K": 0.609, "300 K": 0.644, "400 K": 0.687, "500 K": 0.711, "600 K": 0.726}}, "dielectric_response": {"method": "Perturbation theory in r²SCAN+rVV10 by our DFT code, on a shifted 2×2×2 mesh, with the ions' part from the harmonic modes at Γ. One soft mode can dominate that part in a cell.", "known_error": "These weren't themselves checked against measurements. In 356 oxide cells both constants were a median 2% above those of a method in VASP, whose static constant erred by about 25% against measured oxides. That one was 1.6 to 1.8 times too high for five of nine films with much La or Zr, and only 0.4 to 0.6 of the four highest measured constants, those of Nb₂O₅, SrTa₂O₆, LaLuO₃ and a bismuth borate.", "electronic_dielectric_constant": 3.9, "static_dielectric_constant": 13.8, "mean_born_charges_e": {"Ga": 3.06, "O": -2.0, "W": 5.29, "Zn": 2.21}}, "run_times": ["r²SCAN+rVV10 relaxation, perturbation theory with a field and Allen–Feldman sums in our DFT code (100 atoms): 666 s on 16 vCPUs (AMD EPYC)."]}